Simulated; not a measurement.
{"formula": "LiPaS3", "space_group": "C2/m", "property": "refractive index and optical absorption", "method": {"name": "r²SCAN+rVV10 by independent particles, moved to HSE06's gap, without excitons, local fields, phonons or spin–orbit coupling", "program": "dft", "known_error": "In our tests on 54 crystals with direct gaps over 1.2 eV, it missed the refractive index measured below the gap by 3% on average, while Abbe numbers were about a quarter too high, and absorption near the edge was often only half the measured."}, "notes": ["If p, d or f levels of Pa form a band edge, spin–orbit coupling mixes them, which can brighten a weak or forbidden transition, though not one that parity forbids. r²SCAN+rVV10 misplaces the f levels of Pa, so the transitions from or to them are unreliable.", "The onsets share the error of HSE06's gap. In our three tests on gaps that end in an empty f level, HSE06 without spin–orbit coupling lay 0 to 1.1 eV above the measured optical gap.", "Coordinates of k are in the reciprocal axes of the conventional cell.", "The remaining notes are on the crystal's structure and ground state.", "Few compounds of Pa have been made, so a missing competing phase is likelier than usual.", "The gap in r²SCAN+rVV10 is typically 20 to 30% too narrow, by our tests.", "With spin–orbit coupling a gap in r²SCAN+rVV10 is usually too narrow, so it needn't be nearer the real one than the gap without."], "caution": "Some of these results are doubtful; see the notes after them.", "structure": {"cell": {"a": 6.739, "b": 12.101, "c": 6.301, "beta": 109.51}, "sites": [["Li", "4g", 0, 0.1563, 0], ["Pa", "4h", 0, 0.3376, 0.5], ["S", "4i", 0.2716, 0, 0.2572], ["S", "8j", 0.2431, 0.3119, 0.2518]], "relaxed_in": "r²SCAN+rVV10", "starting_structure": "a calculated one from the Alexandria database"}, "values": {"refractive_index_at_long_wavelengths": 2.44, "electronic_permittivity": 5.97, "refractive_index_at_589_nm": 2.65, "refractive_index_at_589_nm_by_polarisation": {"perpendicular to the ab plane": 2.52, "along b": 2.71, "along a": 2.71}, "birefringence_at_long_wavelengths": 0.153, "birefringence_at_589_nm": 0.198, "abbe_number": 7.9, "onset_of_direct_absorption_at_1_per_μm_eV": 3.04, "onset_above_band_gap_eV": 0.18, "onset_of_direct_absorption_at_10_per_μm_eV": 3.2, "direct_absorption_at_589_nm_per_μm": 0, "efficiency_of_an_ideal_solar_cell_0.5_μm_thick_by_direct_absorption_percent": 4.1}, "ground_state": {"method": "r²SCAN+rVV10", "program": "dft", "energy_above_hull_meV_per_atom": 44, "magnetic_order": "none"}, "notes_on_the_results": {"notes": ["Every transition is moved up by 0.90 eV, which makes the least direct gap 2.95 eV, as in HSE06. The band gap in HSE06 is 2.86 eV, and without phonons nothing is absorbed between the two.", "The transition across r²SCAN+rVV10's least direct gap, at a point near k = (0.07, 0, 0.33), is weak: its Kane energy 2|p|²/m is 0.02 eV, as a mean over polarisations. The first transition at that point whose mean Kane energy is 1 eV or more lies 2.80 eV higher.", "The polarisations' onsets lie close together: their spread, from where one reaches 1 per μm to where all do, is 0.06 eV.", "Up to 10 eV, the mean ε₂, smoothed by 0.1 eV, has peaks of 7.8 at 3.5 eV, 6.4 at 5.9 eV and 7.6 at 9.1 eV.", "Sunlight (AM1.5G) offers 2.7 mA/cm² above the band gap of 2.86 eV, of which a film 500 nm thick on a mirror, with no reflection at its front, absorbs 1.7 by direct transitions. With only the radiative loss of a perfect absorber with that gap, a film's efficiency would be 4.1%.", "Spin–orbit coupling, which is left out, narrows the least direct gap by 0.20 eV, and may move the onsets by as much."]}, "run_times": {"this_property": ["HSE06 single point with band energies (10 atoms, 36 k-points, bands at 7 k-points): 87 s on 16 vCPUs (Intel Xeon).", "r²SCAN+rVV10 single point with independent-particle optics (10 atoms, 80 k-points, 103 bands, k·p interpolation between the k-points): 82 s on 4 vCPUs (Intel Xeon).", "r²SCAN+rVV10 single point with independent-particle optics (10 atoms, 80 k-points, 1 k-point for the optics, 42 empty bands): 39 s on 4 vCPUs (Intel Xeon).", "Together these used 31 vCPU-minutes."]}}